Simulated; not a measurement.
{"formula": "C9H14GdN3O10", "space_group": "P-1", "property": "orbital make-up of the electronic states", "method": {"name": "r²SCAN+rVV10, with Löwdin's projections of the states", "program": "our DFT code", "known_error": "In our tests on 61 crystals, our DFT code and VASP agreed within 0.05 eV on a centre and 1 point on a share nine times in ten, but another choice of orbitals often changes a share by 10 to 60% of itself, and typically moves a centre by 0.1 eV, or by 0.3 for an early metal's d and 0.7 for a metal's p."}, "notes": ["Our DFT code projects the states on free atoms' orbitals, made orthogonal by Löwdin's method, and our own script averages over energy, so counts and shares are approximate.", "A shell's centre is the mean energy of the middle 80% of its filled states, over all its element's atoms, and its marks are the means around their 10% and 90% points. Its count includes its share of the bonds, so a formally empty shell has one too.", "r²SCAN puts Gd's filled 4f states about 3 eV too high, and its empty ones too low.", "Energies are from the valence-band top, and states are counted down to −12 eV. A shell may have gaps between its marks, so its centre is a mean and needn't be a level. Weight in a distant band can pull a mark far out, and the centre too.", "The shares of the highest filled and the lowest empty state are means over any states that are degenerate with them. Those within 0.3 eV can differ, since a flatter band nearby can outweigh that state.", "The rest of the states lies in shells that aren't named, such as most elements' outer s, or in no orbital, as between the atoms. Most metals' empty p shells aren't projected on, so their neighbours' counts and shares take in part of that weight.", "The d shell of Gd is wide enough to take in part of the neighbours' states, so its weight in the filled states can be too high.", "These states are calculated without spin–orbit coupling, which would split Gd 4f.", "The remaining notes are on the crystal's structure and ground state.", "The gap in r²SCAN+rVV10 is typically 20 to 30% too narrow, by our tests.", "r²SCAN+rVV10 can choose the wrong magnetic order, or give one to a crystal that really has none."], "caution": "Some of these results are doubtful; see the notes after them.", "values": {"filled_shells": {"N 2p": {"electrons_per_atom": 3.7, "centre_eV": -4.8, "lower_mark_eV": -11.0, "upper_mark_eV": -0.2}, "H 1s": {"electrons_per_atom": 0.6, "centre_eV": -5.12, "lower_mark_eV": -8.8, "upper_mark_eV": -2.2}, "Gd 5d": {"electrons_per_atom": 1.1, "centre_eV": -3.35, "lower_mark_eV": -7.0, "upper_mark_eV": -0.8}, "Gd 4f": {"electrons_per_atom": 7.1, "centre_eV": -2.25, "lower_mark_eV": -2.5, "upper_mark_eV": -1.8}, "C 2p": {"electrons_per_atom": 2.3, "centre_eV": -5.09, "lower_mark_eV": -9.3, "upper_mark_eV": -2.0}, "O 2p": {"electrons_per_atom": 4.8, "centre_eV": -2.91, "lower_mark_eV": -6.9, "upper_mark_eV": -0.5}}, "shares_within_0.3_eV_of_the_valence_band_top_percent": {"O 2p": 59, "N 2p": 31, "C 2p": 6, "H 1s": 1, "the rest": 2}, "shares_within_0.3_eV_of_the_conduction_band_bottom_percent": {"Gd 4f": 95, "C 2p": 2, "O 2p": 1, "Gd 5d": 1, "the rest": 1}, "shares_of_the_highest_filled_state_percent": {"O 2p": 49, "N 2p": 44, "C 2p": 4, "Gd 4f": 1, "H 1s": 1, "the rest": 1}, "shares_of_the_lowest_empty_state_percent": {"Gd 4f": 80, "C 2p": 11, "O 2p": 4, "Gd 5d": 2, "H 1s": 1, "N 2p": 1, "the rest": 1}, "other_spins_edge_below_the_valence_band_top_eV": 0.02, "other_spins_edge_above_the_conduction_band_bottom_eV": 0.37, "top_and_bottom_have_opposite_spins": true}, "structure": {"cell": {"a": 8.143, "b": 8.801, "c": 10.502, "alpha": 82.21, "beta": 71.88, "gamma": 71.24}, "sites": [["N", "2i", 0.2106, 0.2309, 0.0767], ["N", "2i", 0.2226, 0.119, 0.2907], ["N", "2i", 0.2812, 0.3666, 0.2179], ["H", "2i", 0.0644, 0.5767, 0.3893], ["H", "2i", 0.0882, 0.6985, 0.2434], ["H", "2i", 0.0804, 0.1548, 0.9693], ["H", "2i", 0.1259, 0.3401, 0.9111], ["H", "2i", 0.252, 0.7756, 0.7659], ["H", "2i", 0.2443, 0.8506, 0.9915], ["H", "2i", 0.2633, 0.6591, 0.6563], ["H", "2i", 0.2826, 0.6707, 0.966], ["H", "2i", 0.2783, 0.4084, 0.5552], ["H", "2i", 0.4088, 0.5444, 0.1545], ["H", "2i", 0.4167, 0.4524, 0.3137], ["H", "2i", 0.4193, 0.0163, 0.8944], ["H", "2i", 0.4229, 0.3956, 0.6244], ["H", "2i", 0.4532, 0.1984, 0.8183], ["Gd", "2i", 0.2483, 0.9887, 0.5115], ["C", "2i", 0.1604, 0.6301, 0.3147], ["C", "2i", 0.1805, 0.2188, 0.949], ["C", "2i", 0.1943, 0.7476, 0.3856], ["C", "2i", 0.2102, 0.0993, 0.1691], ["C", "2i", 0.2558, 0.3623, 0.0948], ["C", "2i", 0.253, 0.2502, 0.3166], ["C", "2i", 0.3198, 0.0902, 0.7283], ["C", "2i", 0.3302, 0.5007, 0.2479], ["C", "2i", 0.3551, 0.1308, 0.8491], ["O", "2i", 0.0602, 0.8569, 0.4507], ["O", "2i", 0.1626, 0.1003, 0.7293], ["O", "2i", 0.1983, 0.9749, 0.1374], ["O", "2i", 0.2503, 0.7701, 0.6732], ["O", "2i", 0.2605, 0.2645, 0.4323], ["O", "2i", 0.2718, 0.4685, 0.0076], ["O", "2i", 0.2926, 0.773, 0.9212], ["O", "2i", 0.2989, 0.4553, 0.6253], ["O", "2i", 0.3512, 0.7404, 0.3853], ["O", "2i", 0.451, 0.039, 0.624]], "relaxed_in": "r²SCAN+rVV10", "starting_structure": "a measured one from the Crystallography Open Database"}, "ground_state": {"method": "r²SCAN+rVV10", "program": "our DFT code", "energy_above_hull_meV_per_atom": 104, "magnetic_order": "ferromagnetic", "kind_of_order_is_decided_in_this_method": false}, "notes_on_the_results": {"notes": ["What a shell has below the lowest energy that is counted, as in the 2s bands of N, O and F, is left out, so its count can be short. That limit may run through a band here, so the marks and centres of N 2p may depend on it.", "The remaining notes are on the crystal's structure and ground state.", "The magnetic order is undecided, since the lowest states are too close to rank with confidence."]}, "run_times": {"this_property": ["Our DFT code, r²SCAN+rVV10 single point with density of states (74 atoms, 36 k-points, 336-point k-mesh for the density of states, spin-polarised): 8.5 min on 16 vCPUs (AMD EPYC)."]}}